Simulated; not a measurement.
{"formula": "InGaF4", "space_group": "Cmcm", "property": "band gap under pressure", "method": {"name": "r²SCAN, from cells of slightly less and more volume with the shape and atoms relaxed, at 0 K", "program": "dft", "known_error": "In our tests of r²SCAN on nine mostly stiff crystals without moments, the gap's dE/d ln V was on average 1.0 eV from the measured one and its dE/dP 7 meV per GPa, though a soft crystal's error per GPa can be many times that."}, "notes": ["The remaining notes are on the crystal's structure and ground state.", "The gap of a halide in r²SCAN is typically 25 to 35% too narrow, by our tests."], "caution": "Some of these results are doubtful; see the notes after them.", "structure": {"cell": {"a": 3.829, "b": 13.172, "c": 7.503}, "sites": [["In", "4c", 0, 0.2729, 0.25], ["Ga", "4a", 0, 0, 0], ["F", "4b", 0, 0.5, 0], ["F", "4c", 0, 0.0336, 0.25], ["F", "8f", 0, 0.1372, 0.5527]], "relaxed_in": "r²SCAN", "starting_structure": "a calculated one, made by putting other elements into a structure from the Materials Project or the Crystallography Open Database and relaxing it with the learned potential PET-OMat"}, "values": {"gap_slope_with_pressure_meV_per_GPa": null, "gap_slope_with_log_volume_eV": null, "least_direct_gap_slope_with_log_volume_eV": null, "hydrostatic_bulk_modulus_GPa": 38.5}, "ground_state": {"method": "r²SCAN", "program": "dft", "energy_above_hull_meV_per_atom": 29, "band_gap_eV": 2.98, "magnetic_order": "none"}, "notes_on_the_results": {"notes": ["With 2% less and more volume (steps of 0.02 in ln V), and the shape and atoms relaxed, the pressure changes by +0.91 and −0.63 GPa, which is a bulk modulus of 38.5 GPa. Each 1% of volume changes a by 0.14%, b by 0.84% and c by 0.02%.", "The r²SCAN gap changes by −104 meV when squeezed and by +91 meV when stretched. Those make no single slope. The squeezed side alone gives a dE/d ln V of 5.20 eV and the stretched side 4.53, and neither counts as a result.", "The least direct gap changes by −86 meV when squeezed and by +102 meV when stretched. Those make no single slope. The squeezed side alone gives a dE/d ln V of 4.32 eV and the stretched side 5.11, and neither counts as a result.", "In this method a strain lowers the structure's energy, so it is mechanically unstable, and these results are for it with its symmetry kept.", "The remaining notes are on the crystal's structure and ground state.", "The crystal lies 29 meV per atom above another structure of this formula, one from OQMD in space group C2/c."]}, "run_times": {"this_property": ["r²SCAN relaxation in a fixed cell, 6 runs (12 atoms, 240 k-points): from 8 s (1 step) to 16 s (4 steps) on 16 vCPUs (AMD EPYC), summing to 76 s.", "r²SCAN single point with band energies, 3 runs (12 atoms, 48 k-points, bands at 51 k-points): 12 to 13 s each on 4 vCPUs (AMD EPYC), summing to 37 s.", "Together these used 23 vCPU-minutes."]}}